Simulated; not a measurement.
{"film": "amorphous InGaZnO₄ of low density (5.53 g/cm³)", "defect": "one added H", "method": "Plane-wave PAW DFT in VASP 6.6.1, with the potentials In_d, Ga_d_GW, Zn, O and H, at 450 eV, in a periodic amorphous cell of about 72 metal atoms, made self-consistent at the one k-point (¼, ¼, ¼). Each run begins with a rough one in PBEsol, which in a charged cell gives a BRMIX warning, as it starts from neutral atoms. Every run is a single point at a structure that r²SCAN relaxed in our DFT code, in a cell that a learned potential had quenched. A defect's structure is a minimum from a search about one site. It needn't be the lowest there, nor its charge the stable one. The cell has one defect for about 100 O, and a uniform background cancels any charge. Its O are matched to the perfect film's by the least movement, which also names any vacant site, and a distance from the defect is from the nearest of that site and its H. The O K edge is the absorption of X-rays by one O's 1s electron, in the dipole approximation, as the mean of three polarisations. The cell is made self-consistent, without spin, with a whole 1s electron or half of one taken from that O and from the cell, in the meta-GGA r²SCAN or LAK. With that density held, the empty levels are found at four special k-points. A line's energy is its level, plus the cost in total energy of the whole hole in the same functional, plus one constant for each method, which puts crystalline ZnO's highest peak at 537.6 eV, the median of seven published spectra, which span 1.1 eV. Lines are Gaussians, 1 eV wide at half height, and there are no vibrations or excitations of a second electron. Everything is for 528 to 548 eV. The edge is where the cross-section first reaches 0.25 Mb, the mean energy is weighted by it, and a peak is a maximum that stands out by 3% of the highest. An initial-state shift is the depth of r²SCAN's 1s level with no hole, less the mean in the perfect cell. For that, the levels of the half of the atoms that lie furthest from the defect are aligned with the perfect cell's. The O is the hydroxyl's, or at a vacancy the one within 4 Å whose level the vacancy changes most, up or down. It's compared with the O at the same site of the perfect film. A film's spectrum would be the mean over all its O. The initial-state shifts aren't corrected for the charged defect's periodic images or background. In, Ga and Zn count as bonded to O within 2.65, 2.35 and 2.5 Å, and to H within 2.45, 2.2 and 2.25, and H to O within 1.3.", "film's_making": "The film is modelled by 8 cubic, periodic and stoichiometric cells of 168 atoms, with no surface and no hydrogen of their own. A learned potential cooled each from a melt, at 10 K/ps from 1,900 to 700 K, in a swollen box that it then released, which left it less dense, with wider voids. r²SCAN relaxed the cells to zero pressure, though a cube keeps a shear stress of about 1 GPa, and aged them: it put a vacancy (neutral, and +2) or a proton at each O, or a hydride beside each metal atom, relaxed, undid that and relaxed again, and kept any form that was over 0.04 eV lower with no O–O or metal–metal bond. A wider search can still find lower ones. A sputtered or ALD film isn't made so, and its structure may differ.", "known_errors": "At three sites in r²SCAN with a whole hole, a 3×3×3 mesh in place of the four k-points changed the cross-section by 1% on average, and moved the edge and peaks by at most 0.1 eV, though a faint peak can come or go. No larger cell was tried, and no second code has repeated a spectrum.", "lab_check": "Six measured peaks of crystalline β-Ga₂O₃, In₂O₃ and Mg(OH)₂ were compared with our nearest ones. On the scale that we had fixed beforehand, from the highest peaks of ZnO and MgO, r²SCAN's with a whole hole were 1.0 eV off on average, or 30% of the peaks' spacing, which misses our bar of 15%. That matched different peaks of MgO, so after seeing the spectra we set the scale here on ZnO alone. On it the miss is 0.5 eV (15%) with a whole hole in either functional, which is no fresh test. Half a hole does as well on the oxides, but gives no separate first peak in the hydroxide. The heights weren't checked, and we found no measured spectrum of a film like these or of a defect.", "series": "O K edges: added H atoms in amorphous InGaZnO₄ of low density (5.53 g/cm³)", "cell": {"name": "cell 3, site 84", "atoms_with_no_defect": "In24 Ga24 Zn24 O96", "side_Å": 13.13, "film's_density_g/cm³": 5.53}, "charge": "+1", "hydrogen_is": "a hydroxyl", "atoms_within_4_Å_of_the_defect_or_described_below,_by_their_numbers_in_this_cell,_xyz_in_Å": "H 168: 0.00 0.00 0.00; O 107: -0.85 -0.59 0.01; O 99: 1.18 0.95 -0.12; Ga 36: -2.09 0.67 0.58; Ga 37: -0.17 -2.24 -0.65; Zn 71: 1.76 0.05 -1.78; O 127: 0.70 -1.63 -2.11; In 2: 0.20 2.77 -0.65; O 79: -1.43 0.94 2.32; O 158: -1.80 2.31 -0.13; O 84: 0.93 -0.71 2.72; In 15: 2.28 0.88 1.73; O 145: 0.85 -3.04 0.68; O 142: -0.41 2.13 -2.53; Ga 38: -0.84 -0.60 3.21; O 126: 3.40 -0.91 1.34; O 125: -3.79 0.07 0.71; O 143: -1.40 -3.63 -0.56; In 1: 2.27 -2.49 2.07; O 167: 3.60 -0.54 -1.54; O 72: 1.35 2.55 2.75", "about_this_form": ["The film doesn't go back once this defect is undone, so its changes include a lasting rearrangement."], "O": "atom 107", "is": "a hydroxyl's O", "neighbours_(and_how_many_O_each_metal_has)": "Ga at 1.86 Å (4 O), Ga at 1.90 Å (4 O); H at 1.033 Å", "from_the_defect_Å": 1.03, "in_the_perfect_film": "Ga at 1.85 Å (4 O), Ga at 1.88 Å (4 O), Ga at 1.93 Å (4 O)", "moved_from_there_Å": 0.66, "initial-state_shift_in_r²SCAN_eV": 0.61, "of_which_the_change_from_the_perfect_film_eV": 0.46, "absorption_in_the_perfect_film": {"cross-section_in_Mb_at_every_0.5_eV_from_528_eV": {"r²SCAN, whole hole": "0.00 0.00 0.00 0.00 0.00 0.00 0.00 0.02 0.07 0.21 0.48 0.82 0.98 0.87 0.68 0.60 0.71 0.86 0.89 0.89 0.87 0.93 1.09 1.05 0.80 0.68 0.60 0.46 0.41 0.40 0.38 0.36 0.33 0.29 0.26 0.27 0.32 0.36 0.36 0.38 0.40", "r²SCAN, half a hole": "0.00 0.00 0.00 0.00 0.00 0.00 0.01 0.04 0.08 0.17 0.35 0.62 0.85 0.87 0.71 0.59 0.70 0.87 0.90 0.85 0.82 0.99 1.30 1.35 1.16 1.07 0.88 0.71 0.62 0.54 0.51 0.49 0.40 0.34 0.32 0.36 0.40 0.41 0.43 0.46 0.46", "LAK, whole hole": "0.00 0.00 0.00 0.00 0.00 0.00 0.01 0.03 0.12 0.31 0.58 0.79 0.86 0.75 0.63 0.64 0.76 0.83 0.82 0.84 0.84 0.90 1.06 0.99 0.75 0.65 0.58 0.46 0.42 0.40 0.37 0.35 0.32 0.28 0.25 0.27 0.31 0.34 0.35 0.38 0.39"}, "peaks_in_eV_(and_Mb)": {"r²SCAN, whole hole": "534.0 (0.98), 539.2 (1.11)", "r²SCAN, half a hole": "534.3 (0.89), 536.8 (0.91), 539.3 (1.38)", "LAK, whole hole": "533.9 (0.86), 539.1 (1.07)"}, "edge_eV": {"r²SCAN, whole hole": 532.6, "r²SCAN, half a hole": 532.77, "LAK, whole hole": 532.37}, "mean_energy_eV": {"r²SCAN, whole hole": 538.91, "r²SCAN, half a hole": 539.43, "LAK, whole hole": 538.86}}, "absorption_with_the_defect": {"cross-section_in_Mb_at_every_0.5_eV_from_528_eV": {"r²SCAN, whole hole": "0.00 0.00 0.00 0.00 0.00 0.00 0.00 0.00 0.00 0.02 0.05 0.11 0.24 0.45 0.62 0.73 0.76 0.84 0.97 1.05 1.14 1.20 1.20 1.18 1.32 1.38 1.09 0.74 0.51 0.42 0.40 0.40 0.41 0.40 0.39 0.35 0.28 0.26 0.28 0.29 0.32", "r²SCAN, half a hole": "0.00 0.00 0.00 0.00 0.00 0.00 0.00 0.00 0.01 0.03 0.06 0.11 0.20 0.31 0.43 0.53 0.58 0.64 0.75 0.92 1.06 1.02 0.92 0.97 1.11 1.25 1.49 1.65 1.33 0.93 0.71 0.62 0.60 0.59 0.54 0.44 0.38 0.38 0.36 0.36 0.40", "LAK, whole hole": "0.00 0.00 0.00 0.00 0.00 0.00 0.00 0.00 0.00 0.02 0.05 0.13 0.26 0.45 0.61 0.71 0.75 0.84 0.96 1.00 1.06 1.14 1.21 1.20 1.31 1.34 1.06 0.73 0.52 0.42 0.39 0.40 0.41 0.41 0.38 0.33 0.27 0.26 0.28 0.29 0.31"}, "peaks_in_eV_(and_Mb)": {"r²SCAN, whole hole": "540.3 (1.40)", "r²SCAN, half a hole": "538.1 (1.06), 541.4 (1.65)", "LAK, whole hole": "540.3 (1.37)"}, "edge_eV": {"r²SCAN, whole hole": 534.02, "r²SCAN, half a hole": 534.22, "LAK, whole hole": 533.97}, "mean_energy_eV": {"r²SCAN, whole hole": 539.74, "r²SCAN, half a hole": 540.59, "LAK, whole hole": 539.73}}, "change_from_the_perfect_film_eV": {"edge": {"r²SCAN, whole hole": 1.42, "r²SCAN, half a hole": 1.46, "LAK, whole hole": 1.6}, "mean energy": {"r²SCAN, whole hole": 0.83, "r²SCAN, half a hole": 1.16, "LAK, whole hole": 0.87}}, "run_times": ["r²SCAN ground state, with core levels and field gradients, in VASP, 2 runs (168 to 169 atoms): 717 to 896 s each on 16 vCPUs (AMD EPYC).", "r²SCAN single point with a core hole, and its absorption at that density, in VASP, 2 runs (168 to 169 atoms): 2,124 to 2,861 s each on 16 vCPUs (AMD EPYC, Intel Xeon).", "r²SCAN single point with half a core hole, and its absorption at that density, in VASP, 2 runs (168 to 169 atoms): 1,831 to 2,550 s each on 16 vCPUs (Intel Xeon).", "LAK single point with a core hole, and its absorption at that density, in VASP, 2 runs (168 to 169 atoms): 1,672 to 2,712 s each on 16 vCPUs (AMD EPYC).", "LAK ground state, with core levels and field gradients, in VASP, 2 runs (168 to 169 atoms): 662 to 812 s each on 16 vCPUs (AMD EPYC)."]}